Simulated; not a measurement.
{"formula": "MgGeO3", "space_group": "P2_1/m", "property": "refractive index and optical absorption", "method": {"name": "r²SCAN+rVV10 by independent particles, moved to HSE06's gap, without excitons, local fields, phonons or spin–orbit coupling", "program": "dft", "known_error": "In our tests on 54 crystals with direct gaps over 1.2 eV, it missed the refractive index measured below the gap by 3% on average, while Abbe numbers were about a quarter too high, and absorption near the edge was often only half the measured."}, "notes": ["Local fields would lower the index and the absorption most for light polarised perpendicular to its layers. In our tests on four layered semiconductors, that index less the one within the layers was 0.2 to 0.6 too high, so a large birefringence may be half the real one, and a small one many times too small or of the wrong sign.", "The remaining notes are on the crystal's structure and ground state.", "The gap in r²SCAN+rVV10 is typically 20 to 30% too narrow, by our tests."], "caution": "The crystal's structure or ground state is in some doubt; see the notes after the results.", "structure": {"cell": {"a": 5.544, "b": 2.977, "c": 7.28, "beta": 99.1}, "sites": [["Mg", "2e", 0.1882, 0.25, 0.1385], ["Ge", "2e", 0.2827, 0.25, 0.6997], ["O", "2e", 0.0713, 0.25, 0.8556], ["O", "2e", 0.5788, 0.25, 0.8145], ["O", "2e", 0.7678, 0.25, 0.4361]], "relaxed_in": "r²SCAN+rVV10", "starting_structure": "a calculated one from the Alexandria database"}, "values": {"refractive_index_at_long_wavelengths": 1.69, "electronic_permittivity": 2.87, "refractive_index_at_589_nm": 1.71, "refractive_index_at_589_nm_by_polarisation": {"at 17° from c": 1.7, "at 26° from a": 1.71, "along b": 1.73}, "birefringence_at_long_wavelengths": 0.025, "birefringence_at_589_nm": 0.025, "abbe_number": 51, "onset_of_direct_absorption_at_1_per_μm_eV": 5.3, "onset_above_band_gap_eV": 0.22, "onset_of_direct_absorption_at_10_per_μm_eV": 5.94, "direct_absorption_at_589_nm_per_μm": 0, "efficiency_of_an_ideal_solar_cell_0.5_μm_thick_by_direct_absorption_percent": 0.0}, "measured": ["Measured on MgGeO3 (phase not stated): refractive index 1.741 (at 589 nm, least principal value).", "Measured on MgGeO3 (phase not stated): refractive index 1.755 (at 589 nm, middle principal value).", "Measured on MgGeO3 (phase not stated): refractive index 1.759 (at 589 nm, greatest principal value)."], "ground_state": {"method": "r²SCAN+rVV10", "program": "dft", "energy_above_hull_meV_per_atom": 68, "magnetic_order": "none"}, "notes_on_the_results": {"notes": ["Every transition is moved up by 1.21 eV, which makes the least direct gap 5.22 eV, as in HSE06. The band gap in HSE06 is 5.09 eV, and without phonons nothing is absorbed between the two.", "The transition across r²SCAN+rVV10's least direct gap, at Γ, is allowed: its Kane energy 2|p|²/m is 1.49 eV, as a mean over polarisations.", "Some polarisation reaches 1 per μm at 5.23 eV, and at 5.46 eV all of them do, a spread of 0.23 eV. The first polarisation lies nearly perpendicular to the ab plane and the last along a, 86° apart.", "Up to 12 eV, the mean ε₂, smoothed, has a peak of 2.7 at 10.3 eV.", "The onsets share the error of HSE06's gap. In our tests on crystals other than halides to which it gave 4 to 6 eV, HSE06 missed 14 measured band gaps by 0.4 eV on average, nearly always too narrow, and 28 edges of absorption by as much, either way.", "The remaining notes are on the crystal's structure and ground state.", "Another structure of this formula, a measured one (COD 9003753) in space group R-3, lies 68 meV per atom below the crystal."]}, "run_times": {"this_property": ["HSE06 single point with band energies (10 atoms, 48 k-points, bands at 6 k-points): 16 s on 16 vCPUs (AMD EPYC).", "r²SCAN+rVV10 single point with independent-particle optics, 2 runs (10 atoms, 140 k-points): 16 s (1 k-point for the optics, 17 empty bands) and 2.4 min (28 empty bands) on 4 vCPUs (AMD EPYC).", "Together these used 15 vCPU-minutes."]}}